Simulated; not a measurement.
{"material": "amorphous Sn₀.₈Ga₀.₂O₁.₉ on GaN", "family": "amorphous insulators on GaN and silicon carbide", "design": {"channel": "GaN", "host": "Sn", "guest": "Ga", "share": 0.2, "nitrogen": 0}, "what": "one periodic stack of amorphous Sn₀.₈Ga₀.₂O₁.₉ and GaN(0001), with two interfaces", "formula": "Ga128Sn32H18N120O85", "method": "Quenched from the melt with the learned potential PET-MAD, and partly relaxed in r²SCAN with the channel's inner planes held. The barriers use this stack's line-up, HSE06 edges for the channel, and dielectric-dependent PBE0 edges for the vibrating glass. The channel is two mirrored halves, whose backs are capped with hydrogen and face each other across a gap.", "check_against_measurements": {"summary": "Barriers for holes were compared with 18 photoemission values from three groups, mostly of simple oxides on GaN. A change of insulator within one group's values was 0.63 eV off, against 1.03 eV for predicting no change, but among the metal oxides alone it was hardly better than predicting no change. Barriers for electrons failed the same check (1.6 eV off, no better than no change), and oxynitrides, the interface's own dipole and the other properties are unchecked.", "properties": {"barrier for holes": {"bar": "missed, with an error in a change of 0.63 eV, where 0.5 was allowed and predicting no change gives 1.03", "least_change_taken_as_resolved": "0.65 eV"}}, "failed": {"barrier for electrons": "an error in a change of 1.63 eV, against a bar of 0.50 and 1.60 for predicting no change"}}, "caveats": ["The hybrid's gaps of these glasses can miss those of real films by about 2 eV either way. Silica's is 9.9 eV against a measured 8.9 (Afanas'ev and Stesmans, 2000), and MgO's barriers on GaN are 2.3 eV for holes and 0.1 for electrons, against a measured 1.2 and 2.8 (Supardan and colleagues, 2019)."], "caution": "Some of these results are doubtful; see the notes after them.", "quench_ps": 13.8, "barriers_ev": {"electrons": -1.649, "holes": 1.557}, "r2scan_gap_at_one_k_point_ev": 1.329, "largest_force_left_ev_angstrom": 0.032, "structure_from_learned_potential": {"lattice_angstrom": [[9.567, 5.524, 0.0], [-9.567, 5.524, 0.0], [0.0, 0.0, 46.687]], "sites_fractional": [["Ga", 0.9985, 0.4961, 0.6], ["Ga", 0.1672, 0.8321, 0.6], ["Ga", 0.997, 0.9965, 0.6018], ["Ga", 0.169, 0.3337, 0.6004], ["Ga", 0.3362, 0.6647, 0.602], ["Ga", 0.3333, 0.162, 0.6013], ["Ga", 0.5006, 0.4982, 0.5997], ["Ga", 0.6657, 0.832, 0.6015], ["Ga", 0.4991, 0.9958, 0.6017], ["Ga", 0.6654, 0.3303, 0.6017], ["Ga", 0.8333, 0.6638, 0.601], ["Ga", 0.8337, 0.1636, 0.6006], ["N", 0.1661, 0.6639, 0.5878], ["N", 0.3329, 0.9974, 0.5866], ["N", 0.1659, 0.1631, 0.5883], ["N", 0.3345, 0.4981, 0.5862], ["N", 0.4998, 0.8312, 0.5868], ["N", 0.4994, 0.3292, 0.5872], ["N", 0.6684, 0.665, 0.5873], ["N", 0.8339, 0.9984, 0.5867], ["N", 0.6673, 0.1656, 0.5879], ["N", 0.8313, 0.4966, 0.5871], ["N", 0.9992, 0.8312, 0.5872], ["N", 0.0003, 0.3307, 0.5866], ["Ga", 0.1672, 0.6664, 0.5458], ["Ga", 0.3337, 0.9999, 0.5454], ["Ga", 0.1665, 0.1659, 0.5461], ["Ga", 0.3335, 0.5002, 0.5452], ["Ga", 0.5, 0.8331, 0.5458], ["Ga", 0.4999, 0.3326, 0.5456], ["Ga", 0.667, 0.6668, 0.5457], ["Ga", 0.8333, 0.9996, 0.5456], ["Ga", 0.6666, 0.1665, 0.546], ["Ga", 0.8326, 0.4994, 0.5455], ["Ga", 0.9998, 0.8332, 0.5456], ["Ga", 0.9999, 0.3327, 0.5453], ["N", 0.0, 0.5, 0.5316], ["N", 0.1667, 0.8333, 0.5316], ["N", 0.0, 0.0, 0.5316], ["N", 0.1667, 0.3333, 0.5316], ["N", 0.3333, 0.6667, 0.5316], ["N", 0.3333, 0.1667, 0.5316], ["N", 0.5, 0.5, 0.5316], ["N", 0.6667, 0.8333, 0.5316], ["N", 0.5, 0.0, 0.5316], ["N", 0.6667, 0.3333, 0.5316], ["N", 0.8333, 0.6667, 0.5316], ["N", 0.8333, 0.1667, 0.5316], ["Ga", 0.0, 0.5, 0.4897], ["Ga", 0.1667, 0.8333, 0.4897], ["Ga", 0.0, 0.0, 0.4897], ["Ga", 0.1667, 0.3333, 0.4897], ["Ga", 0.3333, 0.6667, 0.4897], ["Ga", 0.3333, 0.1667, 0.4897], ["Ga", 0.5, 0.5, 0.4897], ["Ga", 0.6667, 0.8333, 0.4897], ["Ga", 0.5, 0.0, 0.4897], ["Ga", 0.6667, 0.3333, 0.4897], ["Ga", 0.8333, 0.6667, 0.4897], ["Ga", 0.8333, 0.1667, 0.4897], ["N", 0.1667, 0.6667, 0.476], ["N", 0.3333, 1.0, 0.476], ["N", 0.1667, 0.1667, 0.476], ["N", 0.3333, 0.5, 0.476], ["N", 0.5, 0.8333, 0.476], ["N", 0.5, 0.3333, 0.476], ["N", 0.6667, 0.6667, 0.476], ["N", 0.8333, 1.0, 0.476], ["N", 0.6667, 0.1667, 0.476], ["N", 0.8333, 0.5, 0.476], ["N", 0.0, 0.8333, 0.476], ["N", 1.0, 0.3333, 0.476], ["Ga", 0.1667, 0.6667, 0.4341], ["Ga", 0.3333, 1.0, 0.4341], ["Ga", 0.1667, 0.1667, 0.4341], ["Ga", 0.3333, 0.5, 0.4341], ["Ga", 0.5, 0.8333, 0.4341], ["Ga", 0.5, 0.3333, 0.4341], ["Ga", 0.6667, 0.6667, 0.4341], ["Ga", 0.8333, 1.0, 0.4341], ["Ga", 0.6667, 0.1667, 0.4341], ["Ga", 0.8333, 0.5, 0.4341], ["Ga", 0.0, 0.8333, 0.4341], ["Ga", 1.0, 0.3333, 0.4341], ["N", 0.0, 0.5, 0.4204], ["N", 0.1667, 0.8333, 0.4204], ["N", 0.0, 0.0, 0.4204], ["N", 0.1667, 0.3333, 0.4204], ["N", 0.3333, 0.6667, 0.4204], ["N", 0.3333, 0.1667, 0.4204], ["N", 0.5, 0.5, 0.4204], ["N", 0.6667, 0.8333, 0.4204], ["N", 0.5, 0.0, 0.4204], ["N", 0.6667, 0.3333, 0.4204], ["N", 0.8333, 0.6667, 0.4204], ["N", 0.8333, 0.1667, 0.4204], ["Ga", 0.0, 0.5, 0.3785], ["Ga", 0.1667, 0.8333, 0.3785], ["Ga", 0.0, 0.0, 0.3785], ["Ga", 0.1667, 0.3333, 0.3785], ["Ga", 0.3333, 0.6667, 0.3785], ["Ga", 0.3333, 0.1667, 0.3785], ["Ga", 0.5, 0.5, 0.3785], ["Ga", 0.6667, 0.8333, 0.3785], ["Ga", 0.5, 0.0, 0.3785], ["Ga", 0.6667, 0.3333, 0.3785], ["Ga", 0.8333, 0.6667, 0.3785], ["Ga", 0.8333, 0.1667, 0.3785], ["N", 0.1667, 0.6667, 0.3647], ["N", 0.3333, 1.0, 0.3647], ["N", 0.1667, 0.1667, 0.3647], ["N", 0.3333, 0.5, 0.3647], ["N", 0.5, 0.8333, 0.3647], ["N", 0.5, 0.3333, 0.3647], ["N", 0.6667, 0.6667, 0.3647], ["N", 0.8333, 1.0, 0.3647], ["N", 0.6667, 0.1667, 0.3647], ["N", 0.8333, 0.5, 0.3647], ["N", 0.0, 0.8333, 0.3647], ["N", 1.0, 0.3333, 0.3647], ["H", 0.3333, 1.0, 0.3429], ["H", 0.1667, 0.1667, 0.3429], ["H", 0.3333, 0.5, 0.3429], ["H", 0.5, 0.8333, 0.3429], ["H", 0.6667, 0.6667, 0.3429], ["H", 0.6667, 0.1667, 0.3429], ["H", 0.8333, 0.5, 0.3429], ["H", 0.0, 0.8333, 0.3429], ["H", 1.0, 0.3333, 0.3429], ["Ga", 0.9947, 0.4951, 0.9983], ["Ga", 0.1611, 0.8294, 0.9988], ["Ga", 0.9984, 0.0008, 0.9993], ["Ga", 0.1651, 0.3347, 0.0035], ["Ga", 0.329, 0.6658, 0.0013], ["Ga", 0.3308, 0.1667, 0.9982], ["Ga", 0.4985, 0.4977, 0.0007], ["Ga", 0.6642, 0.8311, 0.9998], ["Ga", 0.4964, 1.0, 0.9989], ["Ga", 0.6634, 0.3287, 0.9993], ["Ga", 0.8311, 0.6635, 0.9997], ["Ga", 0.8261, 0.158, 0.998], ["N", 0.1604, 0.6626, 0.0138], ["N", 0.3283, 0.9978, 0.0125], ["N", 0.1666, 0.1666, 0.0143], ["N", 0.3347, 0.5028, 0.0149], ["N", 0.497, 0.8342, 0.0134], ["N", 0.4972, 0.3303, 0.0136], ["N", 0.6658, 0.6659, 0.0139], ["N", 0.83, 0.996, 0.0138], ["N", 0.6617, 0.1631, 0.0135], ["N", 0.8299, 0.495, 0.0135], ["N", 0.9974, 0.8325, 0.0131], ["N", 0.9921, 0.3281, 0.0132], ["Ga", 0.1653, 0.666, 0.0552], ["Ga", 0.3327, 0.9998, 0.0547], ["Ga", 0.1671, 0.1659, 0.0556], ["Ga", 0.3345, 0.501, 0.0562], ["Ga", 0.5001, 0.8341, 0.0552], ["Ga", 0.4996, 0.3326, 0.0551], ["Ga", 0.6671, 0.667, 0.0554], ["Ga", 0.8331, 0.9998, 0.0551], ["Ga", 0.6662, 0.1663, 0.055], ["Ga", 0.833, 0.499, 0.055], ["Ga", 0.9999, 0.8334, 0.0549], ["Ga", 0.9977, 0.3326, 0.0551], ["N", 0.0, 0.5, 0.0693], ["N", 0.1667, 0.8333, 0.0693], ["N", 0.0, 0.0, 0.0693], ["N", 0.1667, 0.3333, 0.0693], ["N", 0.3333, 0.6667, 0.0693], ["N", 0.3333, 0.1667, 0.0693], ["N", 0.5, 0.5, 0.0693], ["N", 0.6667, 0.8333, 0.0693], ["N", 0.5, 0.0, 0.0693], ["N", 0.6667, 0.3333, 0.0693], ["N", 0.8333, 0.6667, 0.0693], ["N", 0.8333, 0.1667, 0.0693], ["Ga", 0.0, 0.5, 0.1113], ["Ga", 0.1667, 0.8333, 0.1113], ["Ga", 0.0, 0.0, 0.1113], ["Ga", 0.1667, 0.3333, 0.1113], ["Ga", 0.3333, 0.6667, 0.1113], ["Ga", 0.3333, 0.1667, 0.1113], ["Ga", 0.5, 0.5, 0.1113], ["Ga", 0.6667, 0.8333, 0.1113], ["Ga", 0.5, 0.0, 0.1113], ["Ga", 0.6667, 0.3333, 0.1113], ["Ga", 0.8333, 0.6667, 0.1113], ["Ga", 0.8333, 0.1667, 0.1113], ["N", 0.1667, 0.6667, 0.125], ["N", 0.3333, 1.0, 0.125], ["N", 0.1667, 0.1667, 0.125], ["N", 0.3333, 0.5, 0.125], ["N", 0.5, 0.8333, 0.125], ["N", 0.5, 0.3333, 0.125], ["N", 0.6667, 0.6667, 0.125], ["N", 0.8333, 1.0, 0.125], ["N", 0.6667, 0.1667, 0.125], ["N", 0.8333, 0.5, 0.125], ["N", 0.0, 0.8333, 0.125], ["N", 1.0, 0.3333, 0.125], ["Ga", 0.1667, 0.6667, 0.1669], ["Ga", 0.3333, 1.0, 0.1669], ["Ga", 0.1667, 0.1667, 0.1669], ["Ga", 0.3333, 0.5, 0.1669], ["Ga", 0.5, 0.8333, 0.1669], ["Ga", 0.5, 0.3333, 0.1669], ["Ga", 0.6667, 0.6667, 0.1669], ["Ga", 0.8333, 1.0, 0.1669], ["Ga", 0.6667, 0.1667, 0.1669], ["Ga", 0.8333, 0.5, 0.1669], ["Ga", 0.0, 0.8333, 0.1669], ["Ga", 1.0, 0.3333, 0.1669], ["N", 0.0, 0.5, 0.1806], ["N", 0.1667, 0.8333, 0.1806], ["N", 0.0, 0.0, 0.1806], ["N", 0.1667, 0.3333, 0.1806], ["N", 0.3333, 0.6667, 0.1806], ["N", 0.3333, 0.1667, 0.1806], ["N", 0.5, 0.5, 0.1806], ["N", 0.6667, 0.8333, 0.1806], ["N", 0.5, 0.0, 0.1806], ["N", 0.6667, 0.3333, 0.1806], ["N", 0.8333, 0.6667, 0.1806], ["N", 0.8333, 0.1667, 0.1806], ["Ga", 0.0, 0.5, 0.2225], ["Ga", 0.1667, 0.8333, 0.2225], ["Ga", 0.0, 0.0, 0.2225], ["Ga", 0.1667, 0.3333, 0.2225], ["Ga", 0.3333, 0.6667, 0.2225], ["Ga", 0.3333, 0.1667, 0.2225], ["Ga", 0.5, 0.5, 0.2225], ["Ga", 0.6667, 0.8333, 0.2225], ["Ga", 0.5, 0.0, 0.2225], ["Ga", 0.6667, 0.3333, 0.2225], ["Ga", 0.8333, 0.6667, 0.2225], ["Ga", 0.8333, 0.1667, 0.2225], ["N", 0.1667, 0.6667, 0.2362], ["N", 0.3333, 1.0, 0.2362], ["N", 0.1667, 0.1667, 0.2362], ["N", 0.3333, 0.5, 0.2362], ["N", 0.5, 0.8333, 0.2362], ["N", 0.5, 0.3333, 0.2362], ["N", 0.6667, 0.6667, 0.2362], ["N", 0.8333, 1.0, 0.2362], ["N", 0.6667, 0.1667, 0.2362], ["N", 0.8333, 0.5, 0.2362], ["N", 0.0, 0.8333, 0.2362], ["N", 1.0, 0.3333, 0.2362], ["H", 0.3333, 1.0, 0.2581], ["H", 0.1667, 0.1667, 0.2581], ["H", 0.3333, 0.5, 0.2581], ["H", 0.5, 0.8333, 0.2581], ["H", 0.6667, 0.6667, 0.2581], ["H", 0.6667, 0.1667, 0.2581], ["H", 0.8333, 0.5, 0.2581], ["H", 0.0, 0.8333, 0.2581], ["H", 1.0, 0.3333, 0.2581], ["Sn", 0.4797, 0.646, 0.9367], ["Ga", 0.6752, 0.0918, 0.8638], ["O", 0.8582, 0.5169, 0.7404], ["O", 0.6618, 0.3494, 0.642], ["O", 0.394, 0.4701, 0.7756], ["O", 0.9803, 0.0045, 0.7361], ["O", 0.8717, 0.3557, 0.6909], ["O", 0.6686, 0.4988, 0.7903], ["O", 0.4765, 0.9983, 0.958], ["O", 0.4942, 0.9965, 0.796], ["Sn", 0.1804, 0.9848, 0.8837], ["Sn", 0.5064, 0.1622, 0.9299], ["O", 0.2342, 0.9269, 0.8018], ["O", 0.2939, 0.1372, 0.8537], ["O", 0.6865, 0.6514, 0.7361], ["O", 0.1225, 0.3073, 0.854], ["O", 0.2154, 0.8673, 0.8561], ["O", 0.8202, 0.9664, 0.9049], ["O", 0.9659, 0.4599, 0.6391], ["Sn", 0.3157, 0.824, 0.934], ["O", 0.9832, 0.1595, 0.6853], ["Ga", 0.0088, 0.6527, 0.7583], ["O", 0.1595, 0.1401, 0.9017], ["O", 0.2762, 0.071, 0.7481], ["O", 0.9371, 0.7834, 0.8152], ["O", 0.3493, 0.1555, 0.6409], ["Sn", 0.007, 0.3271, 0.6625], ["O", 0.9637, 0.7946, 0.7556], ["O", 0.6416, 0.8711, 0.7533], ["Sn", 0.9875, 0.1504, 0.8844], ["Sn", 0.6653, 0.4898, 0.9354], ["O", 0.8602, 0.6567, 0.6407], ["O", 0.1675, 0.8513, 0.6398], ["O", 0.3826, 0.7254, 0.7877], ["O", 0.786, 0.1338, 0.9604], ["O", 0.0003, 0.4983, 0.9583], ["Ga", 0.0169, 0.1746, 0.7227], ["O", 0.6393, 0.6462, 0.9161], ["O", 0.3379, 0.6561, 0.6402], ["O", 0.6361, 0.0987, 0.9056], ["Sn", 0.1408, 0.4744, 0.9341], ["O", 0.7417, 0.7264, 0.8603], ["O", 0.3617, 0.3708, 0.6869], ["O", 0.9755, 0.9719, 0.6414], ["O", 0.3398, 0.6697, 0.7321], ["Sn", 0.685, 0.9845, 0.9327], ["O", 0.3233, 0.665, 0.9613], ["O", 0.1163, 0.6682, 0.7891], ["Sn", 0.3512, 0.518, 0.6638], ["O", 0.0172, 0.557, 0.8462], ["O", 0.9905, 0.0045, 0.8581], ["O", 0.4929, 0.4857, 0.639], ["Sn", 0.2527, 0.5318, 0.7657], ["O", 0.8393, 0.5857, 0.9097], ["O", 0.5345, 0.3296, 0.9103], ["O", 0.6442, 0.3192, 0.9597], ["O", 0.1868, 0.3582, 0.9646], ["Sn", 0.487, 0.3274, 0.6645], ["Sn", 0.6629, 0.4632, 0.7498], ["Ga", 0.9945, 0.664, 0.9358], ["O", 0.4946, 0.9961, 0.64], ["O", 0.8364, 0.6405, 0.9611], ["Ga", 0.1068, 0.9319, 0.7307], ["O", 0.8654, 0.2235, 0.8673], ["O", 0.1731, 0.3517, 0.6395], ["O", 0.8526, 0.1584, 0.6402], ["Sn", 0.1607, 0.1905, 0.9427], ["O", 0.0377, 0.2705, 0.9198], ["O", 0.1629, 0.2943, 0.7473], ["Sn", 0.8348, 0.4895, 0.6658], ["O", 0.4877, 0.8197, 0.9176], ["O", 0.4666, 0.3211, 0.7392], ["O", 0.6729, 0.276, 0.7416], ["O", 0.0059, 0.6563, 0.6866], ["O", 0.332, 0.9932, 0.9112], ["O", 0.6727, 0.8328, 0.6397], ["Sn", 0.808, 0.8391, 0.7581], ["Sn", 0.5932, 0.8845, 0.7969], ["O", 0.5162, 0.5107, 0.9615], ["Sn", 0.081, 0.7418, 0.8264], ["Ga", 0.543, 0.5423, 0.8046], ["Sn", 0.3145, 0.8543, 0.7722], ["O", 0.12, 0.4143, 0.7972], ["O", 0.8367, 0.8203, 0.6871], ["Sn", 0.8324, 0.8719, 0.8313], ["O", 0.4661, 0.1536, 0.6886], ["O", 0.3146, 0.5038, 0.9156], ["Sn", 0.0014, 0.8275, 0.6643], ["O", 0.0065, 0.0279, 0.961], ["O", 0.8582, 0.9859, 0.7913], ["Sn", 0.2769, 0.2886, 0.834], ["O", 0.8601, 0.2336, 0.8096], ["O", 0.6711, 0.4874, 0.689], ["O", 0.431, 0.4792, 0.8356], ["O", 0.1537, 0.8072, 0.9593], ["Sn", 0.5169, 0.8358, 0.7138], ["O", 0.661, 0.7411, 0.8007], ["O", 0.1482, 0.6533, 0.9158], ["O", 0.1701, 0.4864, 0.6859], ["Sn", 0.808, 0.9797, 0.6645], ["Sn", 0.3051, 0.2548, 0.7676], ["Sn", 0.342, 0.9795, 0.6635], ["Sn", 0.1757, 0.6517, 0.7055], ["Sn", 0.3965, 0.0722, 0.8253], ["O", 0.8973, 0.2109, 0.7455], ["Sn", 0.8238, 0.7679, 0.8979], ["O", 0.5168, 0.6729, 0.6907], ["O", 0.1574, 0.952, 0.6917], ["O", 0.0242, 0.8437, 0.9083], ["Sn", 0.9853, 0.205, 0.784], ["O", 0.1493, 0.1845, 0.7992], ["O", 0.404, 0.2382, 0.8033], ["Ga", 0.8677, 0.3532, 0.7313], ["O", 0.0769, 0.5116, 0.7407], ["O", 0.688, 0.9843, 0.6963], ["O", 0.5525, 0.1383, 0.8509], ["O", 0.4583, 0.9592, 0.7396], ["Ga", 0.6723, 0.6563, 0.6956], ["O", 0.3449, 0.8259, 0.689], ["O", 0.1724, 0.7904, 0.7377], ["O", 0.681, 0.9496, 0.8374], ["Sn", 0.4775, 0.1434, 0.7303], ["O", 0.6398, 0.8197, 0.9603], ["O", 0.3265, 0.1752, 0.9583], ["Sn", 0.996, 0.3777, 0.836]]}, "structure_after_r2scan": {"lattice_angstrom": [[9.567, 5.524, 0.0], [-9.567, 5.524, 0.0], [0.0, 0.0, 46.687]], "sites_fractional": [["Ga", 0.9995, 0.4983, 0.6], ["Ga", 0.1685, 0.8344, 0.6], ["Ga", 0.9983, 0.9989, 0.6016], ["Ga", 0.17, 0.336, 0.6005], ["Ga", 0.3372, 0.6668, 0.6018], ["Ga", 0.3345, 0.1646, 0.6011], ["Ga", 0.5016, 0.5007, 0.5995], ["Ga", 0.6668, 0.8344, 0.6016], ["Ga", 0.5004, 0.998, 0.6017], ["Ga", 0.6665, 0.3327, 0.6017], ["Ga", 0.8345, 0.666, 0.6009], ["Ga", 0.8348, 0.1658, 0.6006], ["N", 0.1672, 0.6661, 0.588], ["N", 0.3342, 0.9997, 0.5868], ["N", 0.1671, 0.1657, 0.5884], ["N", 0.3354, 0.5002, 0.5864], ["N", 0.501, 0.8335, 0.587], ["N", 0.5008, 0.3317, 0.5873], ["N", 0.6696, 0.6675, 0.5875], ["N", 0.8349, 0.0006, 0.5869], ["N", 0.6685, 0.1679, 0.5881], ["N", 0.8325, 0.4988, 0.5873], ["N", 0.0003, 0.8333, 0.5874], ["N", 0.0014, 0.333, 0.5869], ["Ga", 0.1673, 0.6667, 0.5457], ["Ga", 0.334, 0.0002, 0.5453], ["Ga", 0.1667, 0.1664, 0.5459], ["Ga", 0.3335, 0.5004, 0.5451], ["Ga", 0.5002, 0.8335, 0.5457], ["Ga", 0.5002, 0.3329, 0.5455], ["Ga", 0.6673, 0.6674, 0.5456], ["Ga", 0.8334, 0.9999, 0.5455], ["Ga", 0.6667, 0.1667, 0.5459], ["Ga", 0.8328, 0.4997, 0.5454], ["Ga", 0.9999, 0.8335, 0.5455], ["Ga", 0.0001, 0.333, 0.5453], ["N", 0.0, 0.5, 0.5316], ["N", 0.1667, 0.8333, 0.5316], ["N", 0.0, 0.0, 0.5316], ["N", 0.1667, 0.3333, 0.5316], ["N", 0.3333, 0.6667, 0.5316], ["N", 0.3333, 0.1667, 0.5316], ["N", 0.5, 0.5, 0.5316], ["N", 0.6667, 0.8333, 0.5316], ["N", 0.5, 0.0, 0.5316], ["N", 0.6667, 0.3333, 0.5316], ["N", 0.8333, 0.6667, 0.5316], ["N", 0.8333, 0.1667, 0.5316], ["Ga", 0.0, 0.5, 0.4897], ["Ga", 0.1667, 0.8333, 0.4897], ["Ga", 0.0, 0.0, 0.4897], ["Ga", 0.1667, 0.3333, 0.4897], ["Ga", 0.3333, 0.6667, 0.4897], ["Ga", 0.3333, 0.1667, 0.4897], ["Ga", 0.5, 0.5, 0.4897], ["Ga", 0.6667, 0.8333, 0.4897], ["Ga", 0.5, 0.0, 0.4897], ["Ga", 0.6667, 0.3333, 0.4897], ["Ga", 0.8333, 0.6667, 0.4897], ["Ga", 0.8333, 0.1667, 0.4897], ["N", 0.1667, 0.6667, 0.476], ["N", 0.3333, 1.0, 0.476], ["N", 0.1667, 0.1667, 0.476], ["N", 0.3333, 0.5, 0.476], ["N", 0.5, 0.8333, 0.476], ["N", 0.5, 0.3333, 0.476], ["N", 0.6667, 0.6667, 0.476], ["N", 0.8333, 1.0, 0.476], ["N", 0.6667, 0.1667, 0.476], ["N", 0.8333, 0.5, 0.476], ["N", 0.0, 0.8333, 0.476], ["N", 1.0, 0.3333, 0.476], ["Ga", 0.1667, 0.6667, 0.4341], ["Ga", 0.3333, 1.0, 0.4341], ["Ga", 0.1667, 0.1667, 0.4341], ["Ga", 0.3333, 0.5, 0.4341], ["Ga", 0.5, 0.8333, 0.4341], ["Ga", 0.5, 0.3333, 0.4341], ["Ga", 0.6667, 0.6667, 0.4341], ["Ga", 0.8333, 1.0, 0.4341], ["Ga", 0.6667, 0.1667, 0.4341], ["Ga", 0.8333, 0.5, 0.4341], ["Ga", 0.0, 0.8333, 0.4341], ["Ga", 1.0, 0.3333, 0.4341], ["N", 0.0, 0.5, 0.4204], ["N", 0.1667, 0.8333, 0.4204], ["N", 0.0, 0.0, 0.4204], ["N", 0.1667, 0.3333, 0.4204], ["N", 0.3333, 0.6667, 0.4204], ["N", 0.3333, 0.1667, 0.4204], ["N", 0.5, 0.5, 0.4204], ["N", 0.6667, 0.8333, 0.4204], ["N", 0.5, 0.0, 0.4204], ["N", 0.6667, 0.3333, 0.4204], ["N", 0.8333, 0.6667, 0.4204], ["N", 0.8333, 0.1667, 0.4204], ["Ga", 0.0, 0.5, 0.3785], ["Ga", 0.1667, 0.8333, 0.3785], ["Ga", 0.0, 0.0, 0.3785], ["Ga", 0.1667, 0.3333, 0.3785], ["Ga", 0.3333, 0.6667, 0.3785], ["Ga", 0.3333, 0.1667, 0.3785], ["Ga", 0.5, 0.5, 0.3785], ["Ga", 0.6667, 0.8333, 0.3785], ["Ga", 0.5, 0.0, 0.3785], ["Ga", 0.6667, 0.3333, 0.3785], ["Ga", 0.8333, 0.6667, 0.3785], ["Ga", 0.8333, 0.1667, 0.3785], ["N", 0.1667, 0.6667, 0.3647], ["N", 0.3333, 1.0, 0.3647], ["N", 0.1667, 0.1667, 0.3647], ["N", 0.3333, 0.5, 0.3647], ["N", 0.5, 0.8333, 0.3647], ["N", 0.5, 0.3333, 0.3647], ["N", 0.6667, 0.6667, 0.3647], ["N", 0.8333, 1.0, 0.3647], ["N", 0.6667, 0.1667, 0.3647], ["N", 0.8333, 0.5, 0.3647], ["N", 0.0, 0.8333, 0.3647], ["N", 1.0, 0.3333, 0.3647], ["H", 0.3333, 1.0, 0.3429], ["H", 0.1667, 0.1667, 0.3429], ["H", 0.3333, 0.5, 0.3429], ["H", 0.5, 0.8333, 0.3429], ["H", 0.6667, 0.6667, 0.3429], ["H", 0.6667, 0.1667, 0.3429], ["H", 0.8333, 0.5, 0.3429], ["H", 0.0, 0.8333, 0.3429], ["H", 1.0, 0.3333, 0.3429], ["Ga", 0.9971, 0.4972, 0.999], ["Ga", 0.1632, 0.8317, 0.9991], ["Ga", 0.0003, 0.0027, 0.9995], ["Ga", 0.1678, 0.3374, 0.0038], ["Ga", 0.3315, 0.6683, 0.0017], ["Ga", 0.3334, 0.1688, 0.9987], ["Ga", 0.5009, 0.5003, 0.0007], ["Ga", 0.6666, 0.8335, 0.0], ["Ga", 0.4984, 0.0022, 0.9995], ["Ga", 0.6658, 0.3316, 0.9998], ["Ga", 0.8336, 0.6656, 0.0004], ["Ga", 0.828, 0.1606, 0.9984], ["N", 0.163, 0.6651, 0.0138], ["N", 0.3304, 0.9999, 0.0126], ["N", 0.1689, 0.1688, 0.0141], ["N", 0.3373, 0.5052, 0.0149], ["N", 0.4995, 0.8364, 0.0134], ["N", 0.4993, 0.3329, 0.0136], ["N", 0.668, 0.6681, 0.0139], ["N", 0.8322, 0.9983, 0.0137], ["N", 0.6639, 0.1654, 0.0135], ["N", 0.8324, 0.497, 0.0137], ["N", 0.9997, 0.8346, 0.0131], ["N", 0.9947, 0.3301, 0.0132], ["Ga", 0.1656, 0.6664, 0.0555], ["Ga", 0.3329, 0.0, 0.0549], ["Ga", 0.1673, 0.1662, 0.0557], ["Ga", 0.3348, 0.5013, 0.0563], ["Ga", 0.5004, 0.8344, 0.0555], ["Ga", 0.4998, 0.3329, 0.0554], ["Ga", 0.6673, 0.6673, 0.0555], ["Ga", 0.8334, 0.0, 0.0553], ["Ga", 0.6664, 0.1665, 0.0553], ["Ga", 0.8332, 0.4993, 0.0554], ["Ga", 0.0001, 0.8337, 0.0551], ["Ga", 0.9979, 0.3327, 0.0553], ["N", 0.0, 0.5, 0.0693], ["N", 0.1667, 0.8333, 0.0693], ["N", 0.0, 0.0, 0.0693], ["N", 0.1667, 0.3333, 0.0693], ["N", 0.3333, 0.6667, 0.0693], ["N", 0.3333, 0.1667, 0.0693], ["N", 0.5, 0.5, 0.0693], ["N", 0.6667, 0.8333, 0.0693], ["N", 0.5, 0.0, 0.0693], ["N", 0.6667, 0.3333, 0.0693], ["N", 0.8333, 0.6667, 0.0693], ["N", 0.8333, 0.1667, 0.0693], ["Ga", 0.0, 0.5, 0.1113], ["Ga", 0.1667, 0.8333, 0.1113], ["Ga", 0.0, 0.0, 0.1113], ["Ga", 0.1667, 0.3333, 0.1113], ["Ga", 0.3333, 0.6667, 0.1113], ["Ga", 0.3333, 0.1667, 0.1113], ["Ga", 0.5, 0.5, 0.1113], ["Ga", 0.6667, 0.8333, 0.1113], ["Ga", 0.5, 0.0, 0.1113], ["Ga", 0.6667, 0.3333, 0.1113], ["Ga", 0.8333, 0.6667, 0.1113], ["Ga", 0.8333, 0.1667, 0.1113], ["N", 0.1667, 0.6667, 0.125], ["N", 0.3333, 1.0, 0.125], ["N", 0.1667, 0.1667, 0.125], ["N", 0.3333, 0.5, 0.125], ["N", 0.5, 0.8333, 0.125], ["N", 0.5, 0.3333, 0.125], ["N", 0.6667, 0.6667, 0.125], ["N", 0.8333, 1.0, 0.125], ["N", 0.6667, 0.1667, 0.125], ["N", 0.8333, 0.5, 0.125], ["N", 0.0, 0.8333, 0.125], ["N", 1.0, 0.3333, 0.125], ["Ga", 0.1667, 0.6667, 0.1669], ["Ga", 0.3333, 1.0, 0.1669], ["Ga", 0.1667, 0.1667, 0.1669], ["Ga", 0.3333, 0.5, 0.1669], ["Ga", 0.5, 0.8333, 0.1669], ["Ga", 0.5, 0.3333, 0.1669], ["Ga", 0.6667, 0.6667, 0.1669], ["Ga", 0.8333, 1.0, 0.1669], ["Ga", 0.6667, 0.1667, 0.1669], ["Ga", 0.8333, 0.5, 0.1669], ["Ga", 0.0, 0.8333, 0.1669], ["Ga", 1.0, 0.3333, 0.1669], ["N", 0.0, 0.5, 0.1806], ["N", 0.1667, 0.8333, 0.1806], ["N", 0.0, 0.0, 0.1806], ["N", 0.1667, 0.3333, 0.1806], ["N", 0.3333, 0.6667, 0.1806], ["N", 0.3333, 0.1667, 0.1806], ["N", 0.5, 0.5, 0.1806], ["N", 0.6667, 0.8333, 0.1806], ["N", 0.5, 0.0, 0.1806], ["N", 0.6667, 0.3333, 0.1806], ["N", 0.8333, 0.6667, 0.1806], ["N", 0.8333, 0.1667, 0.1806], ["Ga", 0.0, 0.5, 0.2225], ["Ga", 0.1667, 0.8333, 0.2225], ["Ga", 0.0, 0.0, 0.2225], ["Ga", 0.1667, 0.3333, 0.2225], ["Ga", 0.3333, 0.6667, 0.2225], ["Ga", 0.3333, 0.1667, 0.2225], ["Ga", 0.5, 0.5, 0.2225], ["Ga", 0.6667, 0.8333, 0.2225], ["Ga", 0.5, 0.0, 0.2225], ["Ga", 0.6667, 0.3333, 0.2225], ["Ga", 0.8333, 0.6667, 0.2225], ["Ga", 0.8333, 0.1667, 0.2225], ["N", 0.1667, 0.6667, 0.2362], ["N", 0.3333, 1.0, 0.2362], ["N", 0.1667, 0.1667, 0.2362], ["N", 0.3333, 0.5, 0.2362], ["N", 0.5, 0.8333, 0.2362], ["N", 0.5, 0.3333, 0.2362], ["N", 0.6667, 0.6667, 0.2362], ["N", 0.8333, 1.0, 0.2362], ["N", 0.6667, 0.1667, 0.2362], ["N", 0.8333, 0.5, 0.2362], ["N", 0.0, 0.8333, 0.2362], ["N", 1.0, 0.3333, 0.2362], ["H", 0.3333, 1.0, 0.2581], ["H", 0.1667, 0.1667, 0.2581], ["H", 0.3333, 0.5, 0.2581], ["H", 0.5, 0.8333, 0.2581], ["H", 0.6667, 0.6667, 0.2581], ["H", 0.6667, 0.1667, 0.2581], ["H", 0.8333, 0.5, 0.2581], ["H", 0.0, 0.8333, 0.2581], ["H", 1.0, 0.3333, 0.2581], ["Sn", 0.4866, 0.6529, 0.9366], ["Ga", 0.6794, 0.1026, 0.8648], ["O", 0.8631, 0.5257, 0.742], ["O", 0.665, 0.3569, 0.6423], ["O", 0.3957, 0.4828, 0.7759], ["O", 0.9775, 0.0083, 0.7354], ["O", 0.8758, 0.3647, 0.6916], ["O", 0.672, 0.5107, 0.7903], ["O", 0.4802, 0.0026, 0.9583], ["O", 0.5039, 0.0147, 0.7956], ["Sn", 0.1918, 0.9982, 0.8839], ["Sn", 0.5094, 0.1692, 0.931], ["O", 0.2419, 0.9419, 0.8014], ["O", 0.3024, 0.1519, 0.8542], ["O", 0.691, 0.6628, 0.7364], ["O", 0.1296, 0.3219, 0.8553], ["O", 0.2298, 0.8848, 0.8554], ["O", 0.8261, 0.9748, 0.9051], ["O", 0.9683, 0.466, 0.6395], ["Sn", 0.3203, 0.8296, 0.9342], ["O", 0.9868, 0.1684, 0.6858], ["Ga", 0.015, 0.6642, 0.7589], ["O", 0.1668, 0.1505, 0.9019], ["O", 0.2777, 0.0822, 0.7482], ["O", 0.9442, 0.7959, 0.8166], ["O", 0.3516, 0.1622, 0.641], ["Sn", 0.0101, 0.3344, 0.6628], ["O", 0.9682, 0.8052, 0.7569], ["O", 0.6471, 0.8846, 0.7537], ["Sn", 0.9921, 0.1606, 0.8849], ["Sn", 0.6713, 0.4961, 0.9358], ["O", 0.8638, 0.6625, 0.6409], ["O", 0.1703, 0.8578, 0.6401], ["O", 0.3903, 0.7434, 0.7889], ["O", 0.7935, 0.1392, 0.9604], ["O", 0.0059, 0.5018, 0.9587], ["Ga", 0.0124, 0.1795, 0.7234], ["O", 0.6461, 0.6525, 0.916], ["O", 0.3415, 0.6617, 0.6402], ["O", 0.6408, 0.1063, 0.906], ["Sn", 0.1506, 0.4814, 0.9348], ["O", 0.7479, 0.7396, 0.8605], ["O", 0.3667, 0.3784, 0.6873], ["O", 0.9796, 0.9783, 0.6416], ["O", 0.3454, 0.6839, 0.7332], ["Sn", 0.6891, 0.9907, 0.9329], ["O", 0.328, 0.6691, 0.9613], ["O", 0.1252, 0.6816, 0.7895], ["Sn", 0.3534, 0.5236, 0.664], ["O", 0.0261, 0.571, 0.8461], ["O", 0.9969, 0.0228, 0.8572], ["O", 0.494, 0.4909, 0.639], ["Sn", 0.2585, 0.5513, 0.7676], ["O", 0.8477, 0.5928, 0.9101], ["O", 0.5428, 0.3364, 0.9103], ["O", 0.6491, 0.3246, 0.96], ["O", 0.1932, 0.362, 0.9648], ["Sn", 0.4899, 0.3346, 0.6642], ["Sn", 0.667, 0.4748, 0.7497], ["Ga", 0.9983, 0.6597, 0.9374], ["O", 0.4971, 0.0037, 0.6402], ["O", 0.8405, 0.6419, 0.9616], ["Ga", 0.1087, 0.9408, 0.7309], ["O", 0.8701, 0.2348, 0.868], ["O", 0.1754, 0.3586, 0.6399], ["O", 0.8564, 0.1648, 0.6404], ["Sn", 0.1647, 0.193, 0.9432], ["O", 0.0426, 0.2792, 0.9201], ["O", 0.1579, 0.2928, 0.7487], ["Sn", 0.8376, 0.4966, 0.6661], ["O", 0.4922, 0.8259, 0.9175], ["O", 0.469, 0.3335, 0.7399], ["O", 0.6739, 0.2864, 0.7415], ["O", 0.0087, 0.6634, 0.6872], ["O", 0.3382, 0.0005, 0.9114], ["O", 0.6761, 0.8395, 0.6399], ["Sn", 0.8119, 0.8495, 0.7587], ["Sn", 0.6018, 0.9018, 0.7969], ["O", 0.5205, 0.5155, 0.9613], ["Sn", 0.0905, 0.7565, 0.8267], ["Ga", 0.5477, 0.5554, 0.8047], ["Sn", 0.3225, 0.8705, 0.772], ["O", 0.1273, 0.429, 0.7984], ["O", 0.8402, 0.8266, 0.6871], ["Sn", 0.8387, 0.8861, 0.8317], ["O", 0.4692, 0.1622, 0.6887], ["O", 0.3222, 0.5108, 0.9154], ["Sn", 0.0046, 0.8338, 0.6644], ["O", 0.0123, 0.0284, 0.9609], ["O", 0.8663, 0.9998, 0.7915], ["Sn", 0.2827, 0.3025, 0.8351], ["O", 0.8684, 0.2484, 0.8101], ["O", 0.675, 0.4958, 0.6898], ["O", 0.4367, 0.493, 0.8358], ["O", 0.1569, 0.8111, 0.9592], ["Sn", 0.5205, 0.8459, 0.7135], ["O", 0.6673, 0.7548, 0.8009], ["O", 0.1537, 0.6573, 0.916], ["O", 0.1739, 0.4949, 0.6864], ["Sn", 0.8133, 0.9869, 0.6643], ["Sn", 0.3081, 0.266, 0.7684], ["Sn", 0.3447, 0.9878, 0.6634], ["Sn", 0.1795, 0.6605, 0.7059], ["Sn", 0.403, 0.0856, 0.8254], ["O", 0.8979, 0.2212, 0.7465], ["Sn", 0.8308, 0.7749, 0.8981], ["O", 0.5181, 0.6795, 0.6914], ["O", 0.1599, 0.9592, 0.692], ["O", 0.0317, 0.8527, 0.9057], ["Sn", 0.9937, 0.22, 0.7846], ["O", 0.1554, 0.1983, 0.8007], ["O", 0.4106, 0.2509, 0.8035], ["Ga", 0.8688, 0.3621, 0.7317], ["O", 0.0837, 0.5226, 0.7416], ["O", 0.6953, 0.9907, 0.6967], ["O", 0.5567, 0.1474, 0.8514], ["O", 0.4629, 0.9729, 0.7391], ["Ga", 0.6748, 0.6646, 0.6958], ["O", 0.3488, 0.8343, 0.6891], ["O", 0.1764, 0.8013, 0.738], ["O", 0.6864, 0.9627, 0.8376], ["Sn", 0.478, 0.156, 0.7304], ["O", 0.6448, 0.8249, 0.9603], ["O", 0.332, 0.1779, 0.9582], ["Sn", 0.0019, 0.3896, 0.8372]]}, "definitions": "The barrier for holes is the channel's valence edge less the insulator's, and that for electrons is the insulator's conduction edge less the channel's. By our own rule, the glass's valence edge passes over one filled level for every 20 anions, which in oxides usually puts it 0.2 to 0.7 eV under the highest, and with nitrogen can put it further. Its conduction edge passes over up to as many empty levels that are spread over fewer than ten atoms.", "notes_on_the_results": {"known_limit": "Against 12 measured cases on GaN and SiC, ten of this method's conduction edges were within about 0.8 eV, as often high as low. MgO's was about 3 eV too low, and that of an oxide of Al and Ti 1.5 eV too high. So a change in the barrier for electrons between insulators was no better than predicting none. "}, "run_times": ["r²SCAN and HSE06 on the channel's crystal (4 atoms): 11 s on 16 vCPUs (Intel Xeon).", "melt, quench and vibrations of the glass with PET-MAD, 6 runs (116 atoms): 1,945 to 2,359 s each on 4 vCPUs (AMD EPYC, Intel Xeon).", "r²SCAN relaxation of the glass in the DFT code, 6 runs (116 atoms): 123 to 520 s each on 16 vCPUs (AMD EPYC, Intel Xeon).", "levels of the glass in the DFT code, once with HSE06 and twice with dielectric-dependent PBE0, 6 runs (116 atoms): 634 to 884 s each on 16 vCPUs (Intel Xeon).", "melt and quench of the insulator on the channel with PET-MAD, 10 runs (293 atoms): 682 to 1,850 s each on 16 vCPUs (AMD EPYC, Intel Xeon).", "r²SCAN relaxation of the stack in the DFT code, 10 runs (383 atoms): 362 to 618 s each on 16 vCPUs (AMD EPYC, Intel Xeon)."]}